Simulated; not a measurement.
{"formula": "Sc5Si3", "space_group": "P6_3/mcm", "property": "relaxed structure and ground state", "method": {"name": "revPBE", "program": "dft", "in_general": "The crystal is relaxed with density functional theory in a plane-wave PAW code, using revPBE, a GGA functional, with spin. DFT starts from a learned potential's guess (PET-MAD or PET-OMat) where that lies near the starting structure, and from the starting structure too where the guess goes far. A few collinear magnetic orders are tried wherever a moment survives, and the relaxation keeps the starting symmetry unless such an order lowers it. All this is at 0 K, for perfectly ordered crystals, without zero-point energy, spin–orbit coupling, a Hubbard U or long-range dispersion forces."}, "structure": {"cell": {"a": 7.94, "c": 5.873}, "sites": [["Sc", "4d", "1/3", "2/3", 0], ["Sc", "6g", 0.2424, 0, 0.25], ["Si", "6g", 0.6052, 0, 0.25]], "relaxed_in": "revPBE", "starting_structure": "a calculated one from the Materials Project", "before_relaxation": {"space_group": "P6_3/mcm", "cell": {"a": 7.895, "c": 5.845}, "sites": [["Sc", "4d", "1/3", "2/3", 0], ["Sc", "6g", 0.2415, 0, 0.25], ["Si", "6g", 0.6053, 0, 0.25]]}}, "values": {"volume_Å3_per_atom": 20.04, "density_g_per_cm3": 3.2, "formation_energy_eV_per_atom": -0.752, "band_gap_eV": 0.0, "magnetic_order": "none"}, "notes_on_the_results": {"notes": ["Relaxed Sc₅Si₃: space group P6_3/mcm, 16 atoms in the primitive cell, 20.04 Å³ per atom, 3.20 g/cm³", "Neighbours: Sc1 has 6 Si at 2.85 Å and 8 Sc (2 at 2.94 and 6 at 3.41 Å). Sc2 has 5 Si (2 at 2.74, 1 at 2.88 and 2 at 3.18 Å) and 10 Sc (2 at 3.33, 4 at 3.41 and 4 at 3.51 Å). Si has 9 Sc at 2.74 to 3.18 Å. The shortest Si–Si distance is 3.38 Å.", "Formation energy: −0.752 eV per atom, from hcp Sc (space group P6_3/mmc, ferromagnetic in revPBE, unlike the real metal) and Si (space group Fd-3m).", "Magnetism: no moments. No lower state came from starting with parallel or opposed spins.", "Band gap (revPBE): none, so it is a metal. The density of states at the Fermi level, averaged over about 0.1 eV, is 0.70 per eV per atom."]}, "run_times": {"this_calculation": ["revPBE single point, 10 runs (16 atoms): from 7 s (150 k-points, light settings) to 24 s (150 k-points, spin-polarised, light settings) on 4 vCPUs (AMD EPYC), summing to 2.2 min.", "revPBE single point, 3 runs (spin-polarised, light settings): from 16 s (16 atoms, 150 k-points) to 44 s (32 atoms, 108 k-points) on 16 vCPUs (Intel Xeon), summing to 88 s.", "revPBE relaxation (16 atoms, 175 k-points, 6 steps): 10 s on 16 vCPUs (Intel Xeon).", "revPBE single point with band energies (16 atoms, 175 k-points, bands at 92 k-points): 7 s on 16 vCPUs (AMD EPYC).", "Together these used 37 vCPU-minutes."]}}